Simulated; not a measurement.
{"formula": "NiCo4S8", "space_group": "F-43m", "property": "phonon spectrum", "method": {"name": "harmonic phonons by finite displacements in r²SCAN", "program": "The DFT code for the forces and phonopy 4.13 for the interpolation, with our own scripts for the force constants and sums", "known_error": "In our tests on crystals that r²SCAN makes magnetic metals, the highest optical frequency at Γ, without any longitudinal shift, was typically 4% from the measured one and at worst 19% (12 crystals), but it gave a stable ferromagnet (hcp Co) a large imaginary mode in two programs."}, "notes": ["The force constants are from frozen waves at 4 distinct wavevectors, on a superlattice that is at least 13 Å across.", "Its magnetic state has less symmetry than its space group, as has any distortion that comes with it, which can split modes, and where it makes two kinds of one named point, the softer is listed.", "The electrons are smeared by 0.15 eV, which weakens any anomaly that comes from the Fermi surface.", "The sums over the modes are given whether or not the crystal survives to each temperature, and leave out anharmonicity, thermal expansion, the electrons' part and the spins' part.", "The k-points can move a metal's low modes far: in our tests a denser mesh raised one by half in one metal, and made a large imaginary one real in another.", "The spectrum is that of this magnetic state, and weak moments that the real metal lacks could hide an instability.", "An instability that the Fermi surface causes between the calculated wavevectors could be missed, as could a weak one to a uniform strain.", "The Debye temperature is that of a Debye spectrum with the same mean frequency, and can lie far from the usual one, which rests on the sound waves.", "The dispersion's lines are in the reciprocal axes of the conventional cell, and run from Γ up to the wave that doubles the primitive cell. A point with * is interpolated, which is least sure for the lowest branches, and can make a real mode imaginary. The moments make some equivalent directions unlike. Each line is only one of those, and its indices don't say which.", "The remaining notes are on the crystal's structure and ground state.", "Without a U, r²SCAN can turn an insulating sulfide or selenide with moments into a metal, as r²SCAN did GaV₄S₈ in our tests, though most such metals had no gap in HSE06 either."], "caution": "The crystal's structure or ground state is in some doubt; see the notes after the results.", "structure": {"cell": {"a": 9.316}, "sites": [["Ni", "4a", 0, 0, 0], ["Co", "16e", 0.3782, 0.3782, 0.3782], ["S", "16e", 0.134, 0.134, 0.134], ["S", "16e", 0.6146, 0.6146, 0.6146]], "relaxed_in": "r²SCAN", "starting_structure": "a calculated one from the Alexandria database"}, "values": {"has_imaginary_modes": false, "highest_frequency_cm-1": 388, "optical_frequencies_at_gamma_cm-1": [144, 145, 145, 151, 151, 151, 188, 188, 188, 204, 204, 232, 256, 256, 257, 261, 261, 286, 286, 288, 309, 309, 311, 317, 317, 317, 319, 319, 341, 341, 341, 348, 360, 360, 360, 380], "frequencies_at_zone_boundary_cm-1": {"L": [68, 68, 116, 116, 119, 137, 137, 142, 163, 170, 170, 179, 210, 210, 216, 240, 240, 260, 262, 262, 290, 297, 297, 308, 308, 310, 314, 314, 315, 324, 324, 340, 341, 341, 346, 355, 356, 356, 388], "X": [90, 90, 105, 105, 127, 141, 142, 143, 164, 173, 184, 187, 187, 187, 208, 252, 257, 257, 265, 270, 298, 298, 299, 304, 308, 308, 315, 315, 318, 319, 324, 342, 342, 344, 345, 346, 349, 349, 382]}, "dispersion_cm-1": {"(ζ, 0, 0)": {"ζ = 0": [0, 0, 0, 144, 145, 145, 151, 151, 151, 187, 188, 188, 204, 204, 232, 256, 256, 257, 261, 261, 286, 286, 288, 309, 309, 311, 317, 317, 317, 319, 319, 341, 341, 341, 348, 359, 360, 360, 380], "ζ = 1/2*": [55, 55, 81, 131, 132, 143, 144, 155, 157, 163, 189, 189, 192, 208, 222, 247, 256, 257, 261, 269, 292, 293, 294, 307, 308, 311, 315, 316, 316, 318, 320, 339, 341, 342, 345, 356, 357, 357, 385], "ζ = 1": [90, 90, 105, 105, 127, 141, 142, 143, 164, 173, 184, 187, 187, 187, 208, 252, 257, 257, 265, 270, 298, 298, 299, 304, 308, 308, 315, 315, 318, 319, 324, 342, 342, 344, 345, 346, 349, 349, 382]}, "(ζ, ζ, 0)": {"ζ = 0": [0, 0, 0, 144, 145, 145, 151, 151, 151, 187, 188, 188, 204, 204, 232, 256, 256, 257, 261, 261, 286, 286, 288, 309, 309, 311, 317, 317, 317, 319, 319, 341, 341, 341, 348, 359, 360, 360, 380], "ζ = 1/2*": [67, 77, 103, 117, 133, 136, 140, 146, 160, 165, 168, 193, 198, 209, 217, 246, 247, 258, 262, 267, 293, 295, 297, 306, 309, 312, 313, 314, 317, 322, 322, 338, 342, 342, 346, 354, 355, 356, 386], "ζ = 1": [90, 90, 105, 105, 127, 141, 142, 143, 164, 173, 184, 187, 187, 187, 208, 252, 257, 257, 265, 270, 298, 298, 299, 304, 308, 308, 315, 315, 318, 319, 324, 342, 342, 344, 345, 346, 349, 349, 382]}, "(ζ, ζ, ζ)": {"ζ = 0": [0, 0, 0, 144, 145, 145, 151, 151, 151, 187, 188, 188, 204, 204, 232, 256, 256, 257, 261, 261, 286, 286, 288, 309, 309, 311, 317, 317, 317, 319, 319, 341, 341, 341, 348, 359, 360, 360, 380], "ζ = 1/4*": [41, 41, 78, 136, 136, 144, 144, 146, 155, 177, 177, 186, 207, 208, 225, 247, 247, 258, 264, 264, 291, 292, 293, 308, 308, 310, 313, 316, 316, 321, 322, 339, 342, 342, 346, 358, 358, 358, 386], "ζ = 1/2": [68, 69, 115, 115, 118, 137, 138, 142, 164, 170, 171, 179, 209, 209, 217, 241, 241, 260, 263, 263, 290, 297, 298, 308, 310, 310, 314, 314, 315, 324, 325, 340, 342, 342, 346, 355, 356, 357, 388]}}, "density_of_states": {"bin_width_cm-1": 20, "percent_of_modes": [0, 0, 1, 2, 2, 4, 6, 7, 5, 4, 6, 1, 8, 5, 8, 16, 6, 16, 0, 3]}, "mean_frequency_cm-1": 249, "mean_frequency_by_element_cm-1": {"Ni": 209, "Co": 207, "S": 276}, "debye_temperature_of_the_mean_frequency_K": 478, "widest_gap_cm-1": 20, "branch_groups": [{"branches": 15, "range_cm-1": [0, 232], "kinetic_energy_percent": {"Co": 52, "S": 33, "Ni": 15}}, {"branches": 5, "range_cm-1": [240, 270], "kinetic_energy_percent": {"S": 89, "Co": 10}}, {"branches": 11, "range_cm-1": [286, 326], "kinetic_energy_percent": {"S": 76, "Co": 23}}, {"branches": 7, "range_cm-1": [338, 360], "kinetic_energy_percent": {"S": 76, "Co": 18}}, {"branches": 1, "range_cm-1": [380, 388], "kinetic_energy_percent": {"S": 89, "Ni": 10}}], "zero_point_energy_meV_per_atom": 46.4, "vibrational_free_energy_meV_per_atom": {"50 K": 46, "100 K": 44, "200 K": 33, "298 K": 13, "600 K": -91, "1000 K": -286}, "vibrational_entropy_J_per_K_mol_atoms": {"50 K": 1.3, "100 K": 5.6, "200 K": 15.9, "298 K": 24.1, "600 K": 40.4, "1000 K": 52.8}, "isochoric_heat_capacity_J_per_K_mol_atoms": {"50 K": 3.1, "100 K": 10.3, "200 K": 18.9, "298 K": 21.9, "600 K": 24.1, "1000 K": 24.6}, "isochoric_specific_heat_at_298_K_J_per_g_K": 0.517, "mean_on_site_force_constant_N_per_m": {"Ni": 175, "Co": 175, "S": 156}, "rms_displacement_along_one_axis_at_298_K_Å": {"Ni": 0.076, "Co": 0.08, "S": 0.082}, "rms_displacement_along_one_axis_at_0_K_Å": {"Ni": 0.041, "Co": 0.042, "S": 0.048}}, "ground_state": {"method": "r²SCAN", "program": "dft", "energy_above_hull_meV_per_atom": 52, "magnetic_order": "antiferromagnetic", "kind_of_order_is_decided_in_this_method": false}, "notes_on_the_results": {"notes": ["The zone's boundary is listed only where a wave doubles the cell. The softest mode there has 50% of its kinetic energy on S and 45% on Co, and moves the atoms mostly across the wavevector. S moves furthest.", "The forces are those of its calculated antiferromagnetic order at 0 K.", "The remaining notes are on the crystal's structure and ground state.", "The magnetic order is undecided, since the lowest states are too close to rank with confidence. Only some starts reach its moments, and DFT often gives such a metal moments that the real one lacks, so this one's may not be real."]}, "run_times": {"this_property": ["r²SCAN single point, 77 runs (spin-polarised): from 43 s (26 atoms, 108 k-points) to 4.1 min (52 atoms, 54 k-points) on 16 vCPUs, summing to 3.0 h.", "phonopy, phonon spectrum and thermal properties from given force constants (13 atoms): 3 s on 4 vCPUs (AMD EPYC).", "phonopy, phonon density of states from given force constants (13 atoms): 3 s on 4 vCPUs (AMD EPYC).", "phonopy, phonon dispersion from given force constants (13 atoms): 2 s on 4 vCPUs (AMD EPYC).", "Together these used 48 vCPU-hours."]}}